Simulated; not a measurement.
{"formula": "C12H24CoN18O10", "space_group": "P-1", "property": "electric field gradients and quadrupole couplings", "method": {"name": "r²SCAN+rVV10", "program": "dft", "known_error": "In our tests on 74 crystals, none a known magnet or with a U, 83 quadrupole couplings lay typically 10% from the measured ones, but small ones can be far off, and in four salts with nearly degenerate d orbitals Fe's Mössbauer splittings were mostly 1.6 to 3 times too large."}, "notes": ["The gradients are for atoms at rest. Vzz is the tensor's principal value of largest size. A coupling is the size of eQVzz/h, for the isotope's tabulated quadrupole moment Q (Stone, IAEA, INDC(NDS)-0833, 2021). A site's number counts its element's sites in the structure's order.", "The gradients are those of the magnetic state, whose order, uneven filling of the orbitals or slight distortion can give a site a gradient or an asymmetry that the structure's symmetry forbids. Where it makes a site's atoms differ, the largest is given. An NQR line leaves out the hyperfine field of that order, which would split it.", "Our tests had no ²H, and no ¹⁴N in a molecule. Where water or a CH₃, NH₃ or NH₄ group turns, a measured coupling is an average, and can be far smaller.", "The remaining notes are on the crystal's structure and ground state.", "Without a U, the gap in r²SCAN+rVV10 of a compound with moments on an open d shell can be several times too narrow.", "r²SCAN+rVV10 can choose the wrong magnetic order, or give one to a crystal that really has none."], "caution": "Some of these results are doubtful; see the notes after them.", "values": {"sites": {"Co": {"Vzz_1e21_V_per_m2": -16.7, "asymmetry": 0.05, "Vzz_axis": "at 17° to its shortest bond (to N)", "isotope": "59Co", "quadrupole_coupling_size_MHz": 169, "highest_NQR_line_MHz": 36.2}, "C1": {"Vzz_1e21_V_per_m2": 2.02, "asymmetry": 0.59}, "C2": {"Vzz_1e21_V_per_m2": 2.08, "asymmetry": 0.94}, "C3": {"Vzz_1e21_V_per_m2": -2.8, "asymmetry": 0.13}, "C4": {"Vzz_1e21_V_per_m2": -2.76, "asymmetry": 0.06}, "C5": {"Vzz_1e21_V_per_m2": 2.12, "asymmetry": 0.89}, "C6": {"Vzz_1e21_V_per_m2": -2.87, "asymmetry": 0.18}, "O1": {"Vzz_1e21_V_per_m2": -14.0, "asymmetry": 0.76, "isotope": "17O", "quadrupole_coupling_size_MHz": 8.65, "highest_NQR_line_MHz": 2.38}, "O2": {"Vzz_1e21_V_per_m2": -11.2, "asymmetry": 0.83, "isotope": "17O", "quadrupole_coupling_size_MHz": 6.92, "highest_NQR_line_MHz": 1.88}, "O3": {"Vzz_1e21_V_per_m2": -14.3, "asymmetry": 0.65, "isotope": "17O", "quadrupole_coupling_size_MHz": 8.82, "highest_NQR_line_MHz": 2.47}, "O4": {"Vzz_1e21_V_per_m2": -13.2, "asymmetry": 0.76, "isotope": "17O", "quadrupole_coupling_size_MHz": 8.2, "highest_NQR_line_MHz": 2.26}, "O5": {"Vzz_1e21_V_per_m2": -14.2, "asymmetry": 0.77, "isotope": "17O", "quadrupole_coupling_size_MHz": 8.8, "highest_NQR_line_MHz": 2.42}, "N1": {"Vzz_1e21_V_per_m2": 7.25, "asymmetry": 0.32, "isotope": "14N", "quadrupole_coupling_size_MHz": 3.58, "highest_NQR_line_MHz": 2.98}, "N2": {"Vzz_1e21_V_per_m2": -3.44, "asymmetry": 0.24, "isotope": "14N", "quadrupole_coupling_size_MHz": 1.7, "highest_NQR_line_MHz": 1.38}, "N3": {"Vzz_1e21_V_per_m2": -5.99, "asymmetry": 0.65, "isotope": "14N", "quadrupole_coupling_size_MHz": 2.96, "highest_NQR_line_MHz": 2.7}, "N4": {"Vzz_1e21_V_per_m2": -6.23, "asymmetry": 0.94, "isotope": "14N", "quadrupole_coupling_size_MHz": 3.08, "highest_NQR_line_MHz": 3.03}, "N5": {"Vzz_1e21_V_per_m2": 6.98, "asymmetry": 0.38, "isotope": "14N", "quadrupole_coupling_size_MHz": 3.45, "highest_NQR_line_MHz": 2.91}, "N6": {"Vzz_1e21_V_per_m2": -6.1, "asymmetry": 0.54, "isotope": "14N", "quadrupole_coupling_size_MHz": 3.01, "highest_NQR_line_MHz": 2.67}, "N7": {"Vzz_1e21_V_per_m2": -4.22, "asymmetry": 0.3, "isotope": "14N", "quadrupole_coupling_size_MHz": 2.09, "highest_NQR_line_MHz": 1.72}, "N8": {"Vzz_1e21_V_per_m2": -4.21, "asymmetry": 0.13, "isotope": "14N", "quadrupole_coupling_size_MHz": 2.08, "highest_NQR_line_MHz": 1.63}, "N9": {"Vzz_1e21_V_per_m2": 7.15, "asymmetry": 0.16, "isotope": "14N", "quadrupole_coupling_size_MHz": 3.53, "highest_NQR_line_MHz": 2.79}, "H1": {"Vzz_1e21_V_per_m2": 3.83, "asymmetry": 0.12, "isotope": "2H", "quadrupole_coupling_size_MHz": 0.265, "highest_NQR_line_MHz": 0.206}, "H2": {"Vzz_1e21_V_per_m2": 2.73, "asymmetry": 0.12, "isotope": "2H", "quadrupole_coupling_size_MHz": 0.189, "highest_NQR_line_MHz": 0.147}, "H3": {"Vzz_1e21_V_per_m2": 3.45, "asymmetry": 0.14, "isotope": "2H", "quadrupole_coupling_size_MHz": 0.239, "highest_NQR_line_MHz": 0.188}, "H4": {"Vzz_1e21_V_per_m2": 3.23, "asymmetry": 0.1, "isotope": "2H", "quadrupole_coupling_size_MHz": 0.223, "highest_NQR_line_MHz": 0.173}, "H5": {"Vzz_1e21_V_per_m2": 2.26, "asymmetry": 0.23, "isotope": "2H", "quadrupole_coupling_size_MHz": 0.156, "highest_NQR_line_MHz": 0.126}, "H6": {"Vzz_1e21_V_per_m2": 3.72, "asymmetry": 0.12, "isotope": "2H", "quadrupole_coupling_size_MHz": 0.257, "highest_NQR_line_MHz": 0.2}, "H7": {"Vzz_1e21_V_per_m2": 3.75, "asymmetry": 0.13, "isotope": "2H", "quadrupole_coupling_size_MHz": 0.259, "highest_NQR_line_MHz": 0.203}, "H8": {"Vzz_1e21_V_per_m2": 2.36, "asymmetry": 0.25, "isotope": "2H", "quadrupole_coupling_size_MHz": 0.163, "highest_NQR_line_MHz": 0.132}, "H9": {"Vzz_1e21_V_per_m2": 3.24, "asymmetry": 0.15, "isotope": "2H", "quadrupole_coupling_size_MHz": 0.224, "highest_NQR_line_MHz": 0.176}, "H10": {"Vzz_1e21_V_per_m2": 3.55, "asymmetry": 0.14, "isotope": "2H", "quadrupole_coupling_size_MHz": 0.245, "highest_NQR_line_MHz": 0.192}, "H11": {"Vzz_1e21_V_per_m2": 3.73, "asymmetry": 0.13, "isotope": "2H", "quadrupole_coupling_size_MHz": 0.258, "highest_NQR_line_MHz": 0.202}, "H12": {"Vzz_1e21_V_per_m2": 3.29, "asymmetry": 0.14, "isotope": "2H", "quadrupole_coupling_size_MHz": 0.227, "highest_NQR_line_MHz": 0.178}}}, "structure": {"cell": {"a": 6.59, "b": 6.572, "c": 15.472, "alpha": 90.91, "beta": 94.13, "gamma": 111.18}, "sites": [["Co", "1a", 0, 0, 0], ["C", "2i", 0.0069, 0.2365, 0.4777], ["C", "2i", 0.0381, 0.9065, 0.6674], ["C", "2i", 0.1226, 0.0381, 0.8059], ["C", "2i", 0.2617, 0.8033, 0.4319], ["C", "2i", 0.3055, 0.299, 0.3906], ["C", "2i", 0.3883, 0.59, 0.6826], ["O", "2i", 0.1247, 0.5018, 0.1868], ["O", "2i", 0.1973, 0.322, 0.0447], ["O", "2i", 0.2643, 0.9149, 0.0285], ["O", "2i", 0.3691, 0.6312, 0.9289], ["O", "2i", 0.3711, 0.9392, 0.2056], ["N", "2i", 0.0564, 0.7281, 0.4467], ["N", "2i", 0.0876, 0.0603, 0.8773], ["N", "2i", 0.1232, 0.8786, 0.5911], ["N", "2i", 0.1766, 0.1781, 0.3243], ["N", "2i", 0.1857, 0.0199, 0.7294], ["N", "2i", 0.223, 0.3219, 0.4677], ["N", "2i", 0.2879, 0.5748, 0.7428], ["N", "2i", 0.4395, 0.8616, 0.411], ["N", "2i", 0.4809, 0.5946, 0.6106], ["H", "2i", -0.0156, 0.4763, 0.2095], ["H", "2i", 0.1578, 0.3898, 0.0958], ["H", "2i", 0.207, 0.6586, 0.1965], ["H", "2i", 0.2321, 0.428, 0.9986], ["H", "2i", 0.2906, 0.9628, 0.5875], ["H", "2i", 0.3296, 0.6086, 0.8666], ["H", "2i", 0.3089, 0.0311, 0.2359], ["H", "2i", 0.3238, 0.4174, 0.5197], ["H", "2i", 0.3125, 0.8217, -0.0088], ["H", "2i", 0.3222, 0.919, 0.0886], ["H", "2i", 0.5089, 0.9585, 0.2387], ["H", "2i", 0.4726, 0.3366, 0.0647]], "relaxed_in": "r²SCAN+rVV10", "starting_structure": "a measured one from the Crystallography Open Database"}, "ground_state": {"method": "r²SCAN+rVV10", "program": "dft", "energy_above_hull_meV_per_atom": 145, "magnetic_order": "ferromagnetic", "kind_of_order_is_decided_in_this_method": false}, "notes_on_the_results": {"notes": ["By Löwdin's projections, Co's d orbitals hold 7.22 electrons, and dxy + dx²−y² − (dxz + dyz)/2 − dz² is −0.55, with z along the axis of Vzz. These counts move charge from anions to cations, so they compare only between sites with like neighbours, and to about 0.03 electron. A positive imbalance makes Vzz more positive, but uneven p orbitals, which aren't counted, often outweigh it.", "Where the asymmetry is near 1, Vzz's sign and axis say little.", "The remaining notes are on the crystal's structure and ground state.", "Its volume ends 7% smaller than in the measured structure from which it began. The calculation leaves out thermal and zero-point expansion.", "The magnetic order is undecided, since the lowest states are too close to rank with confidence."]}, "run_times": {"this_property": ["r²SCAN+rVV10 single point with electric field gradients (65 atoms, 72 k-points, spin-polarised): 80 s on 16 vCPUs (AMD EPYC).", "r²SCAN+rVV10 single point (65 atoms, 72 k-points, spin-polarised): 3.9 min on 16 vCPUs (Intel Xeon).", "Together these used 83 vCPU-minutes."]}}